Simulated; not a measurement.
{"fragment": "CH3C(O)2CHC(CH3)O", "formula": "C5H7O3", "face": "Mo(111)", "about": "Part of a network of reactions for the thermal atomic layer deposition of Mo on itself. The slab was cut from the crystal at rev-vdW-DF2's lattice (a = 3.149 Å), and is 9.7 Å thick, with its lowest 50% of atoms held. In rev-vdW-DF2 its surface energy is 8% above that of the lowest face that was tried, (110). In rev-vdW-DF2's tests of this slab with Cl, CO and an adatom, a finer k-mesh than the energies' moved an energy of adsorption by up to 0.03 eV (1.5%), a wider cell (where the site was the same) by 0.010 eV (0.6%), and more held layers by 0.06 eV (3.7%), where the percentages are of those energies' mean size.", "method": "Plane-wave PAW DFT. rev-vdW-DF2 made the structures and vibrations, from starts that learned potentials proposed, and r²SCAN+rVV10, optB88-vdW and RPBE are single points on those structures. optB88-vdW is close kin to rev-vdW-DF2, so their agreement shows little, and RPBE has no dispersion, so it binds large fragments too weakly. A star marks what is adsorbed. Each fragment is alone in its cell on a clean face, where a film that grows is crowded and rough. Energies are electronic, with no zero-point energy unless they say so. The slab is Mo84, with its lowest 42 atoms held, in a cell of 1.20 nm² by 27.5 Å, with a dipole correction. Its k-mesh is 2×2 shifted for structures and 3×3 shifted for energies, which are extrapolated from a Gaussian smearing of 0.2 eV. Each energy had a search for lower electronic states. rev-vdW-DF2's also tested for a magnet, and the other methods have spin only where it found one. Free molecules and solids were relaxed in rev-vdW-DF2 too, in cells and meshes of their own, and each method has one cutoff for them and the slab. Atoms count as bonded within 1.22 times the sum of their covalent radii plus 0.1 Å, and hollows of different stacking aren't told apart. Wavenumbers are with the slab held still, so by the reduced mass the stretch of a bond to one of its atoms is too low, by up to about half where that atom is much the lighter.", "search": "The learned potential PET-MAD relaxed 112 starts, which were made by docking it at random sites. It then tried 96 changes to the lowest. Another learned potential relaxed 144 more starts. DFT relaxed 5 of the proposed structures.", "known_errors": ["Against 9 binding energies of H, O and small molecules on Ru, Rh and Ir, derived from measurements, the mean absolute error was 0.33 eV (29% of the mean size) in rev-vdW-DF2, 0.49 (43%) in r²SCAN+rVV10, 0.33 (29%) in optB88-vdW and 0.29 (25%) in RPBE. In rev-vdW-DF2, all of them were too strong. RPBE's error is mostly that of NH₃ and two alkanes, which it binds too weakly or not at all. In rev-vdW-DF2, 7 differences between them of over 0.2 eV (0.61 on average) were 25% off, and 100% had the right sign. So rev-vdW-DF2 missed our pass mark (0.2 eV and 25%, with differences under 50% off and 85% right in sign). Trends between faces are barely tested. No measured case had a halogen, a precursor or a large ligand, or was on Mo or a compound.", "A random 75 early fragments were searched again, about three times as hard and from another seed. In rev-vdW-DF2 that found a state over 0.1 eV lower (3% of a mean formation energy) in 6 of them, by at most 0.8 eV. The larger ones among them had had about 50 to 65 starts on PET-MAD, where later ones have 112."], "first_starts_that_became_something_else_on_PET-MAD": {"acac* + O*": 14, "cyclo[C(CH3)(O)CH(C(CH3)(O))O]*": 3, "CH3C(CH)O* + CH3C(O)O*": 3, "CH3C(O)CHOC(CH3)O*": 2, "others": 2}, "formation_energy_eV": {"reaction": "5 CH4(g) + 3 H2O(g) → CH3C(O)2CHC(CH3)O* + 9.5 H2(g)", "rev-vdW-DF2": 1.68, "r²SCAN+rVV10": 1.98, "optB88-vdW": 1.48, "RPBE": 4.55, "range": "3.07 eV, 127% of their mean size (0.50 eV without RPBE)", "signs": "agree"}, "in_rev-vdW-DF2": {"bonded": "C to 1 Mo (×2); H to 1 Mo; C to 2 Mo; O to 2 Mo (×2); O to 1 Mo", "bonds_to_the_slab_Å": {"C1–Mo(s)": [2.65], "H4–Mo(s)": [2.14], "C5–Mo(s)": [2.38, 2.69], "O6–Mo(s)": [2.16, 2.24], "C7–Mo(s)": [2.51], "O14–Mo(s)": [2.08, 2.14], "O15–Mo(s)": [1.93]}, "own_bonds_Å": {"C1–H4": 1.15, "C1–C5": 1.5, "C5–O6": 1.37, "C5–C7": 1.4, "C7–C9": 1.54, "C9–C10": 1.53, "C9–O14": 1.44, "C9–O15": 1.4}, "bader_charge_e": -1.95, "bader_charges_e": {"C1": -0.04, "C5": 0.41, "O6": -1.12, "C7": -0.15, "C9": 0.98, "C10": 0.04, "O14": -1.09, "O15": -1.08}, "work_function_eV": {"clean": 4.27, "with_it": 3.88}, "d_band_centre_of_the_bonded_atoms_when_clean_eV": -0.14, "largest_move_of_a_slab_atom_Å": 0.2, "wavenumbers_cm-1": "94 128 155 168 191 207 239 246 268 318 352 357 373 447 511 534 541 600 658 742 763 850 874 916 970 1002 1039 1079 1122 1135 1263 1320 1342 1382 1425 1427 1442 1455 2380 2946 2951 3013 3018 3031 3033", "poses_and_their_eV_above_it_on_the_structures_mesh": [["C to 1 Mo (×2); H to 1 Mo; C to 2 Mo; O to 2 Mo (×2); O to 1 Mo", 0.0], ["C to 2 Mo; O to 2 Mo (×2); C to 1 Mo; O to 1 Mo", 0.03], ["C to 2 Mo (×2); O to 1 Mo; O to 2 Mo; O to 3 Mo", 0.43], ["C to 2 Mo (×2); O to 1 Mo; O to 3 Mo; O to 2 Mo", 0.44], ["C to 2 Mo; O to 2 Mo (×3); C to 1 Mo", 0.56]], "structure_Å": "C1 0.00 0.00 2.32; H2 0.47 0.99 2.34; H3 0.04 -0.46 3.32; H4 0.73 -0.61 1.68; C5 -1.41 0.08 1.79; O6 -1.85 1.30 1.35; C7 -2.25 -1.03 1.94; H8 -1.84 -1.85 2.55; C9 -3.77 -0.97 2.11; C10 -4.09 -0.56 3.56; H11 -3.70 0.45 3.76; H12 -3.64 -1.27 4.26; H13 -5.18 -0.56 3.69; O14 -4.46 -0.02 1.27; O15 -4.31 -2.23 1.87; Mo(s) -0.54 -1.40 0.14; Mo(s) -1.24 1.07 -0.70; Mo(s) -3.69 1.51 0.09; Mo(s) -5.41 -0.42 -0.61; Mo(s) -4.63 -2.95 0.10"}, "run_times": ["a search for a fragment's poses with the learned potential PET-MAD (99 atoms): 651 s on 16 vCPUs (Intel Xeon).", "relaxations with a learned potential, and not DFT (99 atoms): 28 s on one shared H100.", "rev-vdW-DF2 relaxation of a slab, 6 runs (84 to 99 atoms): 71 to 361 s each on 16 vCPUs (AMD EPYC, Intel Xeon).", "rev-vdW-DF2 single point on a slab, with a search for lower electronic states, 4 runs (84 to 99 atoms): 73 to 744 s each on 16 vCPUs (AMD EPYC, Intel Xeon).", "r²SCAN+rVV10 single point on a slab, with a search for lower electronic states, 2 runs (84 to 99 atoms): 220 to 892 s each on 16 vCPUs (AMD EPYC, Intel Xeon).", "optB88-vdW single point on a slab, with a search for lower electronic states, 2 runs (84 to 99 atoms): 70 to 116 s each on 16 vCPUs (AMD EPYC).", "RPBE single point on a slab, with a search for lower electronic states, 2 runs (84 to 99 atoms): 80 to 170 s each on 16 vCPUs (AMD EPYC, Intel Xeon).", "rev-vdW-DF2 force constants of an adsorbate by finite differences in the DFT code, 3 runs (99 atoms): 834 to 3,200 s each on 16 vCPUs (AMD EPYC, Intel Xeon)."]}